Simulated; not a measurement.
{"formula": "(NH4)2NaRh(NO2)6", "space_group": "Fm-3", "property": "elastic stiffness", "method": {"name": "r²SCAN, from the stresses under small strains with the atoms relaxed, at 0 K", "program": "dft", "known_error": "In our tests of r²SCAN on semiconductors and insulators without moments, the bulk modulus was typically 6% from the measured one (167 crystals), and the shear modulus 4%, mostly too high (57)."}, "notes": ["The remaining notes are on the crystal's structure and ground state.", "In our tests on compounds of Rh, Ir, Pd, Pt or Au with oxygen or a halogen, the gap in r²SCAN was typically 30 to 50% narrower than HSE06's, which may itself be too wide."], "caution": "Some of these results are doubtful; see the notes after them.", "structure": {"cell": {"a": 10.509}, "sites": [["Na", "4a", 0, 0, 0], ["Rh", "4b", 0.5, 0.5, 0.5], ["N", "8c", 0.25, 0.25, 0.25], ["N", "24e", 0.3039, 0, 0], ["H", "32f", 0.306, 0.306, 0.306], ["O", "48h", 0, 0.1018, 0.2451]], "relaxed_in": "r²SCAN", "starting_structure": "a calculated one from the Materials Project"}, "values": {"bulk_modulus_GPa": null, "shear_modulus_GPa": null, "young_modulus_GPa": null, "poisson_ratio": null, "elastically_stable": null, "elastic_constants_GPa": null, "density_g_per_cm3": 2.51}, "ground_state": {"method": "r²SCAN", "program": "dft", "energy_above_hull_meV_per_atom": 185, "magnetic_order": "none"}, "notes_on_the_results": {"notes": ["A strain of about 1% moves atoms by up to 0.73 Å, and that cell ends about 7 meV per atom below the relaxed crystal. So the crystal is unstable, or only a small barrier keeps it from a lower structure, and there are no reliable elastic constants. Atoms of the site H move furthest, one of them roughly along c, under the strain ε₂ = +1%, ε₅ = +1.5%.", "A linear fit to the stresses all the same gives, in GPa, C₁₁ = 77.2, C₁₂ = 43.4, C₄₄ = 18.8 (atoms relaxed under strains of about 1%). Hill's mean of those gives a bulk modulus of 54.7 GPa and a shear modulus of 18.0 GPa. These numbers may be far off, and don't count as results.", "That fit includes the lower structure's stress, so its numbers aren't this crystal's."]}, "run_times": {"this_property": ["r²SCAN relaxation in a fixed cell for the elastic constants, 2 runs (30 atoms, 4×4×4 k-mesh): 9 s (7 steps) and 17 s (13 steps) on 16 vCPUs (AMD EPYC)."]}}